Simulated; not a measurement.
{"formula": "BaFeCr2O8", "space_group": "P-1", "property": "altermagnetism and spin splitting", "method": {"name": "r²SCAN+U (U = 2.5 eV on Fe and 1 eV on Cr)", "program": "dft", "known_error": "Its classing of a given order agreed with a second analysis for all 137 antiferromagnets in our tests, so it is as sure as the calculated order and structure."}, "notes": ["These values belong to the calculated collinear order, which may well not be the real one, and another order would have others.", "The remaining notes are on the crystal's structure and ground state.", "In our tests on oxides, the gap in r²SCAN with a U missed measured ones by 0.5 eV on average, and was about as often too wide as too narrow.", "r²SCAN+U can choose the wrong magnetic order, or give one to a crystal that really has none.", "With a U, an order of the d orbitals can distort a crystal far more than it really does."], "values": {"is_altermagnet": false, "largest_spin_moment_within_a_sphere_μB": 3.46}, "structure": {"cell": {"a": 5.348, "b": 5.36, "c": 7.268, "alpha": 89.33, "beta": 89.89, "gamma": 60.19}, "sites": [["Ba", "1a", 0, 0, 0], ["Fe", "1b", 0, 0, 0.5], ["Cr", "2i", 0.3316, 0.3373, 0.747], ["O", "2i", 0.1033, 0.2374, 0.6767], ["O", "2i", 0.2294, 0.6699, 0.6789], ["O", "2i", 0.3335, 0.3301, 0.9716], ["O", "2i", 0.3407, 0.8882, 0.3227]], "relaxed_in": "r²SCAN+U (U = 2.5 eV on Fe and 1 eV on Cr)", "starting_structure": "a calculated one from the Alexandria database"}, "ground_state": {"method": "r²SCAN+U", "program": "dft", "energy_above_hull_meV_per_atom": 56, "magnetic_order": "antiferromagnetic", "kind_of_order_is_decided_in_this_method": false}, "notes_on_the_results": {"notes": ["In the calculated order, spins are opposed in 2/3 of the Fe–Fe pairs at 5.36 Å and in none at 7.27 Å. The real crystal's pattern can be another.", "It isn't an altermagnet, since a translation takes one spin's atoms to the other's, which makes the two spins' bands the same at every k-point. None of the orders that were searched is one.", "The remaining notes are on the crystal's structure and ground state.", "The crystal's relaxation began in space group P-3m1 with 12 atoms in the primitive cell, and didn't keep that symmetry."]}}